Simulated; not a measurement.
{"formula": "BaCuTiS3", "space_group": "Cmcm", "property": "band gap", "method": {"name": "HSE06, without phonons or spin–orbit coupling", "program": "dft", "known_error": "In our tests on 44 magnetic insulators of 3d metals, HSE06 missed the measured gap, mostly an edge of absorption, by 0.7 eV on average, and was usually too wide."}, "notes": ["The least direct gap is taken within one spin.", "HSE06's band edges were sought on its k-mesh, at points where the ground state's bands lie at or near their edges, and where its own levels pointed to a narrower gap. So a place that symmetry doesn't fix is usually taken from those bands, and is only rough.", "HSE06 can hold up moments and open a false gap in a compound that is really a metal, as many with one d electron or a mixed valence are.", "Coordinates of k are in the reciprocal axes of the conventional cell.", "The remaining notes are on the crystal's structure and ground state.", "r²SCAN can choose the wrong magnetic order, or give one to a crystal that really has none."], "caution": "The crystal's structure or ground state is in some doubt; see the notes after the results.", "values": {"band_gap_eV": 1.8, "gap_type": "indirect", "valence_top_at": "Γ", "conduction_bottom_at": "near k = (0.53, 0, 0)", "least_direct_gap_eV": 2.08, "least_direct_gap_at": "Γ", "sizes_of_the_largest_moments_within_atomic_spheres_μB": {"Ti": 0.84}}, "structure": {"cell": {"a": 3.868, "b": 13.357, "c": 9.533}, "sites": [["Ba", "4c", 0, 0.251, 0.25], ["Cu", "4c", 0, 0.5306, 0.25], ["Ti", "4a", 0, 0, 0], ["S", "4c", 0, 0.9366, 0.25], ["S", "8f", 0, 0.3767, 0.5497]], "relaxed_in": "r²SCAN", "starting_structure": "a calculated one from the Alexandria database"}, "ground_state": {"method": "r²SCAN", "program": "dft", "energy_above_hull_meV_per_atom": 44, "band_gap_eV": 0.34, "magnetic_order": "ferromagnetic", "kind_of_order_is_decided_in_this_method": false}, "notes_on_the_results": {"notes": ["Both edges belong to the majority spin.", "The remaining notes are on the crystal's structure and ground state.", "The magnetic order is undecided, since the lowest states are too close to rank with confidence."]}, "run_times": {"this_property": ["HSE06 single point with band energies (12 atoms, 48 k-points, bands at 5 k-points, spin-polarised): 93 s on 16 vCPUs (AMD EPYC)."]}}